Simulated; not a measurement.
{"formula": "Mn3Ga", "space_group": "P6_3/mmc", "property": "dilute substitutional solute", "of": {"solute": "Cu"}, "method": {"name": "r²SCAN supercell, relaxed in a fixed cell and corrected for its strain", "program": "dft", "known_error": "In pure non-magnetic metals, plain r²SCAN missed 22 measured heats of solution by 0.13 eV on average and up to 0.5, 32 changes of volume by 0.6 Å³ and up to 3.8, with transition metals' the worst, and 18 bindings with a vacancy by 0.07 eV and up to 0.2, and all three heats at saturation were 0.3 to 0.7 eV too high; no compound was checked; no magnet was checked in this functional."}, "notes": ["One atom of Cu took the place of one of Ga or Mn in a ferrimagnetic supercell of 48 atoms that repeats every 9.3 Å, and the atoms were relaxed in the fixed cell. Each of three unlike sites was calculated.", "The remaining notes are on the crystal's structure and ground state.", "A real form can lie above another if it is made at high pressure or temperature. DFT can also misrank two forms, as r²SCAN puts rutile above anatase, and hcp Co above bcc.", "r²SCAN can give a metal moments that are too large, or that the real one lacks, and can choose the wrong order.", "r²SCAN's large moments on Mn made several metals' volumes over 5% too large in our tests."], "caution": "The crystal's structure or ground state is in some doubt; see the notes after the results.", "values": {"replaces": "Ga", "heat_of_solution_from_its_element_eV": 0.02, "chemical_potential_of_the_replaced_atom_for_that_heat_from_its_element_eV": -0.61, "replaces_at_saturation": "Mn", "heat_of_solution_at_saturation_eV": 0.29, "change_of_volume_Å3_per_solute_atom": -1.4}, "structure": {"cell": {"a": 5.526, "c": 4.393}, "sites": [["Mn", "6h", 0.8334, 0.6668, 0.25], ["Ga", "2c", "1/3", "2/3", 0.25]], "relaxed_in": "r²SCAN", "starting_structure": "a calculated one from the Materials Project"}, "ground_state": {"method": "r²SCAN", "program": "dft", "energy_above_hull_meV_per_atom": 19, "magnetic_order": "ferrimagnetic"}, "notes_on_the_results": {"notes": ["Its heat of solution on Ga is 0.02 eV, counted from fcc Cu (space group Fm-3m). That is for the growth of the host that favours the solute most, with a chemical potential, counted from the element at 0 K, of −0.61 eV for Ga, in equilibrium with elemental Mn. The heat would be 0.06 eV on Mn and 0.10 eV on Mn, in the growth that favours each. So those differences needn't be site preferences. The Cu prefers the site of Ga to that of Mn by 0.13 eV where the host is grown poorest in Ga, and the site of Mn to that of Ga by 0.20 eV where it is poorest in Mn. At saturation the heat on Mn is 0.29 eV, with chemical potentials, counted from the elements at 0 K, of −0.21 eV for Cu and −0.07 eV for Mn, in equilibrium with solid Mn₂Cu from our own calculations and solid MnGa from the Materials Project. That heat depends on how stable solid Mn₂Cu really is, for which only a predicted structure was used. The higher the heat at saturation, the less dissolves.", "With the Cu on Ga, relaxing moves the nearest atoms: 12 Mn by 0.03 Å inwards on average. The Cu stays on the site, and as nearest neighbours has 12 Mn at 2.63 to 2.82 Å. By the cell's stress and the host's bulk modulus, each atom of Cu would shrink the crystal by 1.4 Å³, or 10% of a mean atom's volume. The Cu has next to no moment. It changes the crystal's net moment by +0.40 μB.", "On Mn the Cu would change the volume by −3.7 Å³, and has 4 Ga at 2.66 to 2.71 Å and 8 Mn at 2.67 to 2.83 Å. On Mn it would change the volume by −2.3 Å³, and has 8 Mn at 2.66 to 2.73 Å and 4 Ga at 2.75 to 2.84 Å.", "No site between the atoms was calculated. Each cell was relaxed again after the Cu had been pushed 0.3 Å off its place, so that no symmetry could hold it. That gained no more than 0.02 eV. A lower form may still have been missed. Zero-point motion and the entropy of vibrations are left out.", "The remaining notes are on the crystal's structure and ground state.", "The crystal lies 19 meV per atom above another structure of this formula, one from the Materials Project in space group I4/mmm.", "A non-collinear magnetic order, of which none was calculated, is likely to be lower.", "In its magnetic order, a distortion strains the crystal by up to 2.4% and shifts atoms by up to 0.09 Å, which is averaged out in the structure that is given."]}, "run_times": {"this_property": ["Choice of a supercell: 2 s on 16 vCPUs (AMD EPYC).", "r²SCAN single point (8 atoms, 1,152 k-points, spin-polarised): 47 s on 4 vCPUs (AMD EPYC 9R45).", "r²SCAN single point, 11 runs (spin-polarised): from 21 s (8 atoms, 1,152 k-points) to 6.9 min (48 atoms, 192 k-points) on 16 vCPUs (AMD EPYC), summing to 25 min.", "r²SCAN relaxation in a fixed cell, 9 runs (48 atoms, 3×3×3 k-mesh, spin-polarised): from 86 s to 2.8 min (both of those: 5 steps) on 16 vCPUs (AMD EPYC), summing to 18 min.", "Together these used 11 vCPU-hours.", "Its runs, timed or not, include those on the perfect crystal, but not any shared ones behind its elements' energies and its competing phases."]}}